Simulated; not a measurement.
{"formula": "FeCr2O4", "space_group": "I4_1/amd", "property": "a calculation that gave no result", "of": "the formation energy and the cohesive energy", "method": {"name": "the RPA on formation and cohesion, starting from the crystal as relaxed in r²SCAN+U (U = 2.5 eV on Fe and 1 eV on Cr)", "program": "VASP 6.6.1", "in_general": "Exact exchange plus correlation in the random-phase approximation (RPA), on r²SCAN's orbitals, for the relaxed crystal, its elements and most free atoms, without vibrations. It takes metals and magnets. In our tests it missed 41 measured formation enthalpies by 0.05 eV per atom on average, and r²SCAN by 0.07. Twelve light insulators' cohesive energies were 0.1 to 0.4 eV per atom below the measurements in Goldzak et al. (2022). VASP gives the exchange and correlation energies. In a second check, our DFT code repeats them for the crystal and most elements, but no free atom. Our own scripts combine and extrapolate runs with several cutoffs, k-meshes, boxes and frozen cores."}, "notes": ["Its times may leave out other runs that it had begun."], "structure": {"origin_choice": 2, "cell": {"a": 5.895, "c": 8.522}, "sites": [["Fe", "4a", 0, 0.75, 0.125], ["Cr", "8d", 0, 0, 0.5], ["O", "16h", 0, 0.0228, 0.2658]], "relaxed_in": "r²SCAN+U (U = 2.5 eV on Fe and 1 eV on Cr)", "starting_structure": "a measured one from the Crystallography Open Database"}, "notes_on_the_results": {"notes": ["Started afresh, as the RPA's runs are, r²SCAN didn't reach the state that it was relaxed in. It changed one Cr atom's moment from −2.5 to −2.7 μB and the gap from 2.0 to 0.0 eV."]}, "run_times": {"this_calculation": ["Choice of k-meshes: 1 s on 4 vCPUs (AMD EPYC).", "VASP, r²SCAN ground state (14 atoms, 2×2×2 k-mesh, spin-polarised): 83 s on 16 vCPUs (Intel Xeon).", "Together these used 22 vCPU-minutes."]}}